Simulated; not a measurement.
{"formula": "Tl2Zn(SO4)2·6H2O", "space_group": "P2_1/c", "property": "refractive index and optical absorption", "method": {"name": "r²SCAN by independent particles, moved to HSE06's gap, without excitons, local fields, phonons or spin–orbit coupling", "program": "dft", "known_error": "In our tests on 54 crystals with direct gaps over 1.2 eV, it missed the refractive index measured below the gap by 3% on average, while Abbe numbers were about a quarter too high, and absorption near the edge was often only half the measured."}, "notes": ["If p, d or f levels of Tl form a band edge, spin–orbit coupling mixes them, which can brighten a weak or forbidden transition, though not one that parity forbids, and can shrink the spread between polarisations.", "The onsets share the error of HSE06's gap. In our tests on 56 compounds of Tl, Pb or Bi, HSE06 without spin–orbit coupling missed the measured gap by 0.5 eV on average, and was usually too wide.", "Coordinates of k are in the reciprocal axes of the conventional cell.", "The remaining notes are on the crystal's structure and ground state.", "The gap in r²SCAN is typically 20 to 30% too narrow, by our tests.", "With spin–orbit coupling a gap in r²SCAN is usually too narrow, so it needn't be nearer the real one than the gap without."], "caution": "Some of these results are doubtful; see the notes after them.", "values": {"refractive_index_at_long_wavelengths": 1.64, "electronic_permittivity": 2.69, "refractive_index_at_589_nm": 1.66, "refractive_index_at_589_nm_by_polarisation": {"at 51° from c": 1.65, "along b": 1.66, "at 35° from a": 1.67}, "birefringence_at_long_wavelengths": 0.012, "birefringence_at_589_nm": 0.013, "abbe_number": 48, "onset_of_direct_absorption_at_1_per_μm_eV": 6.28, "onset_above_band_gap_eV": 0.2, "onset_of_direct_absorption_at_10_per_μm_eV": 6.62, "direct_absorption_at_589_nm_per_μm": 0, "efficiency_of_an_ideal_solar_cell_0.5_μm_thick_by_direct_absorption_percent": 0.0}, "measured": ["Measured: refractive index 1.6094 (monoclinic, single crystal, at 589 nm, middle principal value).", "Measured: refractive index 1.5895 (monoclinic, single crystal, at 656 nm, least principal value).", "Measured: refractive index 1.6168 (at 589 nm, greatest principal value).", "Measured: refractive index 1.5931 (Tutton's salt, at 589 nm, least principal value).", "Measured: refractive index 1.6291 (monoclinic, single crystal, at 486 nm, greatest principal value).", "Measured: refractive index 1.6171 (monoclinic, single crystal, at 589 nm, greatest principal value).", "Measured: size of the birefringence 0.0237 (monoclinic Tutton's salt, single crystal, at 589 nm)."], "structure": {"cell": {"a": 6.227, "b": 12.331, "c": 9.133, "beta": 105.96}, "sites": [["Tl", "4e", 0.3492, 0.1498, 0.6334], ["Zn", "2a", 0, 0, 0], ["H", "4e", 0.0048, 0.6886, 0.6472], ["H", "4e", 0.0711, 0.5982, 0.7729], ["H", "4e", 0.0917, 0.1253, 0.2483], ["H", "4e", 0.3209, 0.0925, 0.216], ["H", "4e", 0.3219, 0.6441, 0.5254], ["H", "4e", 0.3392, 0.5585, 0.4036], ["S", "4e", 0.2661, 0.6345, 0.0929], ["O", "4e", 0.0274, 0.1136, 0.8295], ["O", "4e", 0.0526, 0.6734, 0.1179], ["O", "4e", 0.1646, 0.1122, 0.1677], ["O", "4e", 0.2226, 0.5673, 0.9539], ["O", "4e", 0.3002, 0.5666, 0.4999], ["O", "4e", 0.3889, 0.5671, 0.225], ["O", "4e", 0.4077, 0.7289, 0.0805]], "relaxed_in": "r²SCAN", "starting_structure": "a calculated one from the Materials Project"}, "ground_state": {"method": "r²SCAN", "program": "dft", "energy_above_hull_meV_per_atom": 0, "magnetic_order": "none"}, "notes_on_the_results": {"notes": ["Every transition is moved up by 0.95 eV, which makes the least direct gap 6.08 eV, as in HSE06. That is also its band gap, to within 0.02 eV.", "The transition across r²SCAN's least direct gap, at the zone-boundary point k = (0.5, 0, 0), is forbidden or nearly so: its Kane energy 2|p|²/m is under 0.01 eV. The first transition at that point whose mean Kane energy is 1 eV or more lies 0.91 eV higher.", "Some polarisation reaches 1 per μm at 6.24 eV, and at 6.50 eV all of them do, a spread of 0.26 eV. The first polarisation lies along b and the last nearly perpendicular to the ab plane, 90° apart.", "Up to 13 eV, the mean ε₂, smoothed by 0.1 eV, has peaks of 2.8 at 7.5 eV, 2.6 at 8.7 eV and 2.5 at 11.0 eV.", "Spin–orbit coupling, which is left out, narrows the least direct gap by 0.28 eV, and may move the onsets by as much.", "The remaining notes are on the crystal's structure and ground state.", "The ground state's band edges weren't searched for again with spin–orbit coupling, so its gap with that may be too wide."]}, "run_times": {"this_property": ["HSE06 single point with band energies (62 atoms, 12 k-points, bands at 8 k-points): 45 s on 32 vCPUs (AMD EPYC).", "r²SCAN single point with independent-particle optics (62 atoms, 36 k-points, 18-point k-mesh for the optics, 304 bands, k·p interpolation between the k-points): 64 s on 16 vCPUs (AMD EPYC).", "r²SCAN single point with independent-particle optics (62 atoms, 36 k-points, 1 k-point for the optics, 104 empty bands): 38 s on 16 vCPUs (AMD EPYC).", "Together these used 51 vCPU-minutes."]}}